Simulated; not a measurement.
{"material": "amorphous Si₉₀Al₁₀ oxide", "nominal_atomic_percent": {"Al": 3.39, "O": 66.1, "Si": 30.51}, "how_its_cells_were_made": "The learned potential PET-MAD-S 1.6 cooled 6 melts of about 100 atoms (starting temperature 3900 to 4500 K) at 85 to 99 K/ps, with its pressure corrected to DFT's, to 45% of their starting temperature, and then to 300 K in a few ps. VASP, in r²SCAN+rVV10 without spin, then relaxed each glass's atoms and volume at 0 K. Springs kept the hot anions from pairing. So fast a quench leaves more disorder than a real glass has, and the composition may really crystallise or unmix.", "cell": "Number 5 of 6. One cell's values scatter about the glass's.", "atoms_in_the_cell": {"Al": 4, "O": 68, "Si": 31}, "structure": {"method": "A learned potential's quench, last relaxed in r²SCAN+rVV10 by our DFT code.", "cubic_cell_side_angstrom": 11.453, "positions_angstrom": {"Al": [[5.83, 8.87, 9.13], [9.81, 3.3, 0.03], [3.58, 8.23, 11.21], [8.32, 8.46, 9.85]], "O": [[3.81, 0.26, 6.4], [9.04, 6.88, 10.04], [9.34, 10.01, 6.65], [10.47, 3.07, 9.66], [9.73, 9.44, 10.01], [10.88, 3.78, 2.94], [10.05, 0.55, 9.81], [9.88, 7.79, 7.82], [3.14, 0.91, 3.92], [10.86, 2.2, 0.83], [10.04, 4.88, 0.67], [5.81, 2.43, 10.31], [7.48, 10.13, 4.85], [7.93, 3.27, 6.2], [1.85, 10.47, 5.21], [3.41, 4.44, 0.86], [3.0, 8.16, 5.88], [4.92, 4.82, 9.47], [9.29, 0.65, 5.1], [5.92, 3.42, 1.22], [10.51, 5.34, 8.38], [2.68, 6.21, 8.76], [2.23, 0.86, 10.88], [8.18, 7.88, 3.43], [1.01, 4.71, 10.05], [5.56, 6.21, 2.72], [7.26, 10.09, 2.2], [11.04, 1.07, 3.24], [2.61, 9.62, 11.09], [3.05, 6.69, 2.32], [5.13, 9.77, 7.85], [9.07, 11.01, 0.53], [0.95, 5.38, 1.58], [9.95, 7.73, 5.23], [5.86, 2.78, 7.78], [2.16, 11.26, 1.72], [2.49, 9.89, 7.71], [10.36, 6.42, 2.89], [1.49, 1.57, 5.88], [7.4, 5.82, 6.73], [9.61, 10.18, 3.37], [4.44, 8.41, 3.69], [0.8, 3.51, 7.66], [8.19, 2.86, 11.37], [4.98, 6.45, 7.53], [0.2, 10.66, 11.43], [0.4, 8.82, 6.54], [3.49, 2.72, 9.21], [8.74, 5.42, 4.6], [4.26, 3.95, 3.23], [7.05, 7.92, 8.23], [3.92, 1.87, 1.61], [8.46, 0.95, 2.62], [0.32, 7.21, 9.65], [1.58, 2.37, 2.37], [1.55, 1.14, 8.44], [4.15, 6.05, 4.89], [3.95, 0.2, 9.05], [2.42, 6.68, 11.27], [4.56, 7.63, 9.79], [4.72, 8.16, 1.01], [7.34, 0.63, 6.74], [10.66, 1.55, 7.45], [5.85, 7.87, 5.75], [8.31, 2.16, 8.54], [6.3, 4.52, 4.67], [6.68, 0.85, 0.72], [6.9, 9.26, 10.39]], "Si": [[0.01, 4.17, 8.89], [2.68, 1.19, 2.39], [7.31, 2.2, 7.26], [1.91, 9.29, 6.32], [1.79, 10.92, 0.16], [8.1, 9.5, 3.46], [11.42, 2.36, 2.32], [6.41, 7.04, 7.03], [2.81, 1.26, 9.45], [8.33, 11.07, 5.89], [4.29, 6.21, 8.93], [2.58, 0.46, 5.34], [3.89, 10.74, 7.72], [10.15, 10.74, 10.83], [4.53, 7.44, 2.4], [9.82, 1.73, 8.82], [5.08, 5.17, 3.89], [10.27, 6.82, 9.04], [7.63, 4.73, 5.55], [5.05, 3.2, 9.16], [0.79, 1.92, 7.27], [7.82, 11.43, 1.45], [2.45, 5.68, 1.24], [9.3, 6.85, 4.04], [4.34, 7.66, 5.13], [1.55, 6.23, 9.91], [9.65, 0.36, 3.56], [6.7, 2.4, 0.2], [10.25, 8.64, 6.52], [10.85, 5.13, 2.03], [4.38, 3.41, 1.71]]}}, "density": {"method": "The volume that VASP's r²SCAN+rVV10 gave after the learned potential's quench.", "known_error": "It was 4% from the measured density (root mean square) in 45 oxide glasses and dense films.", "g_per_cm3": 2.28}, "thermal_conductivity": {"method": "Calculated by the harmonic theory of Allen and Feldman, in r²SCAN+rVV10 without spin, by our plane-wave PAW DFT code. That relaxed the cell's atoms again at its volume, to 0.003 eV/Å, and found its force constants by perturbation theory, at 500 eV and Γ. They were interpolated to 4×4×4 wavevectors, with the long-ranged forces of the Born charges. A mode's diffusivity sums its couplings to the others by the heat flux, and we gave that sum's delta function a Gaussian's standard deviation of 1.5 meV, which is four spacings of the lower half of the modes. The modes have Bose–Einstein statistics, and the structure is frozen at every temperature. Anharmonicity, the long free paths of sound waves, any electrons' heat and a film's interfaces are left out.", "known_error": "It usually reads low, and it failed its check on films. For about 55 bulk oxide glasses at room temperature, it gave a median 0.8 of the measured value, and 0.65 to 1.1 for eight in ten. About a quarter of those were measured as diffusivities, which we multiplied by our own heat capacities. For 19 oxide and nitride films the median was 0.8 too, but that range was 0.5 to 1.6, and it predicted the changes between one laboratory's films no better than assuming none. In–Zn and In–Ga–Zn oxides read 0.45 to 0.75, and no oxide of Hf or Zr could be checked. Other temperatures are nearly unchecked, and the cold values can be much lower still, as Si₃N₄'s was at 100 K.", "at_300_k_w_per_m_k": 0.933, "along_x_y_and_z_at_300_k_w_per_m_k": [0.962, 0.973, 0.864], "by_temperature_w_per_m_k": {"100 K": 0.462, "150 K": 0.644, "200 K": 0.77, "250 K": 0.863, "300 K": 0.933, "400 K": 1.03, "500 K": 1.09, "600 K": 1.13}}, "dielectric_response": {"method": "Perturbation theory in r²SCAN+rVV10 by our DFT code, on a shifted 2×2×2 mesh, with the ions' part from the harmonic modes at Γ. One soft mode can dominate that part in a cell.", "known_error": "These weren't themselves checked against measurements. In 356 oxide cells both constants were a median 2% above those of a method in VASP, whose static constant erred by about 25% against measured oxides. That one was 1.6 to 1.8 times too high for five of nine films with much La or Zr, and only 0.4 to 0.6 of the four highest measured constants, those of Nb₂O₅, SrTa₂O₆, LaLuO₃ and a bismuth borate.", "electronic_dielectric_constant": 2.19, "static_dielectric_constant": 4.07, "mean_born_charges_e": {"Al": 2.58, "O": -1.6, "Si": 3.17}}, "run_times": ["r²SCAN+rVV10 relaxation, perturbation theory with a field and Allen–Feldman sums in our DFT code (103 atoms): 477 s on 16 vCPUs (AMD EPYC)."]}